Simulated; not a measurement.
{"formula": "Ag2CdBr5", "space_group": "Cmcm", "property": "relaxed structure and formation energy", "method": {"name": "r²SCAN+rVV10", "program": "dft"}, "notes": ["The hull is built from a list of measured and predicted phases of these elements, in the same method. Most of those were relaxed by a learned potential and then loosely by DFT, which in a few left the potential's cell as it was.", "In our tests the cohesive energies of 22 transition metals missed by 0.4 eV per atom on average, and a compound carries its elements' errors in proportion.", "The states at the Fermi level are averaged over about 0.1 eV.", "A label such as Br1 counts that element's sites, in the structure's order.", "The formation energy is relative to fcc Ag, hcp Cd and solid Br₂.", "Our list of phases has no other structure of this formula, so none was compared."], "caution": "Some of these results are doubtful; see the notes after them.", "values": {"formation_energy_eV_per_atom": -0.557, "energy_above_hull_meV_per_atom": 68, "cohesive_energy_eV_per_atom": 2.44, "band_gap_eV": 0.0, "states_at_fermi_level_per_eV_per_atom": 0.32, "unenhanced_sommerfeld_coefficient_mJ_per_K2_per_mol_of_atoms": 0.74, "density_g_per_cm3": 5.09, "volume_Å3_per_atom": 29.68, "magnetic_order": "none", "dimensions_of_bonding": 3, "is_polar": false, "nearest_neighbours_Å": {"Ag–Br": 2.6, "Cd–Br": 2.69}, "neighbours": {"Ag": "6 Br at 2.60 to 3.11 Å [AgBr₆ octahedron, uneven bonds, angles 79 to 103°]", "Cd": "6 Br (2 at 2.69, 2 at 2.80 and 2 at 2.83 Å)", "Br1": "2 Ag at 2.66 Å and 2 Cd at 2.83 Å", "Br2": "2 Ag at 2.60 and 3.01 Å and 1 Cd at 2.69 Å", "Br3": "3 Ag (2 at 2.74 and 1 at 3.11 Å) and 1 Cd at 2.80 Å"}, "lowest_mixture_of_other_formulas": [{"formula": "Ag3Br4", "space_group": "C2/m", "share_of_atoms": 0.583, "formation_energy_eV_per_atom": -0.397, "structure_is_by_analogy": true}, {"formula": "CdBr2", "space_group": "P6_3mc", "share_of_atoms": 0.375, "formation_energy_eV_per_atom": -1.048, "structure_is_from": "the Materials Project"}, {"formula": "Br2", "share_of_atoms": 0.042}], "energy_above_that_mixture_meV_per_atom": 68}, "structure": {"cell": {"a": 5.468, "b": 13.322, "c": 13.037}, "sites": [["Ag", "8f", 0, 0.1517, 0.0595], ["Cd", "4c", 0, 0.7772, 0.25], ["Br", "4c", 0, 0.2236, 0.25], ["Br", "8f", 0, 0.0661, 0.6196], ["Br", "8f", 0, 0.3446, 0.575]], "relaxed_in": "r²SCAN+rVV10", "before_relaxation": {"source": "a calculated one from the Alexandria database", "space_group": "Cmcm", "cell": {"a": 5.542, "b": 14.172, "c": 13.127}, "sites": [["Ag", "8f", 0, 0.1456, 0.0643], ["Cd", "4c", 0, 0.7815, 0.25], ["Br", "4c", 0, 0.2228, 0.25], ["Br", "8f", 0, 0.0703, 0.6172], ["Br", "8f", 0, 0.3395, 0.5787]]}}, "notes_on_the_results": {"notes": ["DFT reaches this structure both by itself and after a learned potential has taken the relaxation's first steps. No distortion of lower symmetry was looked for, except any that an order of spins or orbitals brings, so the crystal may be unstable against one.", "Through its 6 Br, Ag shares edges with 3 Ag and 3 Cd, and corners with 3 Ag (Ag–Br–Ag 138 to 171°) and 1 Cd. Through its 6 Br, Cd shares edges with 6 Ag, and corners with 2 Ag and 2 Cd (Cd–Br–Cd 151°).", "The strongest bonds, judged by their lengths, form a three-dimensional network, which would be layers without the Ag–Br bonds of 3.01 Å or more.", "No lower state came from starting with parallel or opposed spins.", "By the formula's charges, there are holes on its Ag or its anions, which r²SCAN+rVV10 may spread too far. So the real crystal may have moments or a gap, as most other salts with such holes do in our calculations."], "on_the_method": {"known_error": "On compounds with a large volume per atom in our tests, it missed measured formation enthalpies by 0.06 eV per atom and volumes by 1.7% on average. Its competing phases and elements may have used any of our builds. Put on one zero, their energies agreed within 0.13 meV per atom in nine of ten, but about one magnetic run in fifty ended in another state."}}, "run_times": {"relaxation_and_ground_state": ["The learned potential PET-MAD, first guess at the structure, which DFT may not use (16 atoms): 11 s on 4 vCPUs (AMD EPYC).", "r²SCAN+rVV10 single point, 3 runs (16 atoms): from 20 s (48 k-points, light settings) to 30 s (24 k-points, spin-polarised) on 4 vCPUs (Intel Xeon), summing to 75 s.", "r²SCAN+rVV10 single point, 17 runs: from 7 s (16 atoms, 108 k-points, light settings) to 57 s (32 atoms, 54 k-points, spin-polarised, light settings) on 16 vCPUs (Intel Xeon), summing to 6.8 min.", "r²SCAN+rVV10 relaxation, 2 runs (16 atoms): 14 s (30 k-points, 5 steps) and 15 s (80 k-points, 8 steps) on 16 vCPUs.", "r²SCAN+rVV10 single point with band energies (16 atoms, 120 k-points, bands at 108 k-points): 26 s on 16 vCPUs (Intel Xeon).", "Together these used 2.1 vCPU-hours."]}}